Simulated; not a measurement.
{"formula": "LaYRu2Si4", "space_group": "Pm", "property": "Mössbauer parameters", "of": {"nucleus": "99Ru"}, "method": {"name": "r²SCAN", "program": "dft", "known_error": "In our tests its isomer shifts missed 11 measured ones by 0.06 mm/s on average, of a range of 1.9."}, "notes": ["The parameters are for atoms at rest. Velocities are for the γ ray of 89.4 keV. The coupling is eQVzz, for the excited level's tabulated quadrupole moment Q of +231 mb (Stone, IAEA, INDC(NDS)-0833, 2021). A site's number counts its element's sites in the structure's order.", "The isomer shift is against Ru metal, from the density at the nucleus by a straight line that is fitted to the measured shifts of 11 sites. Four of those are complex ions, which we calculated in salts of our own choice. We haven't compared this nucleus's calculated couplings with measured ones."], "values": {"sites": {"Ru1": {"isomer_shift_mm_per_s": -0.24, "quadrupole_coupling_mm_per_s": -0.29, "Vzz_1e21_V_per_m2": -3.72, "asymmetry": 0.25, "Vzz_axis": "at 45° to its shortest bond (to Si)"}, "Ru2": {"isomer_shift_mm_per_s": -0.26, "quadrupole_coupling_mm_per_s": -0.24, "Vzz_1e21_V_per_m2": -3.14, "asymmetry": 0.4, "Vzz_axis": "at 64° to its shortest bond (to Si)"}}, "mean_isomer_shift_mm_per_s": -0.25}, "structure": {"cell": {"a": 4.469, "b": 4.078, "c": 8.266, "beta": 102.38}, "sites": [["La", "1a", 0, 0, 0], ["Y", "1b", 0.1801, 0.5, 0.4044], ["Ru", "1a", 0.7053, 0, 0.5833], ["Ru", "1b", 0.4697, 0.5, 0.8085], ["Si", "1a", 0.2561, 0, 0.6879], ["Si", "1a", 0.6256, 0, 0.2927], ["Si", "1b", 0.5528, 0.5, 0.1102], ["Si", "1b", 0.9198, 0.5, 0.7013]], "relaxed_in": "r²SCAN", "starting_structure": "a calculated one from the Open Quantum Materials Database"}, "ground_state": {"method": "r²SCAN", "program": "dft", "energy_above_hull_meV_per_atom": 3, "magnetic_order": "none"}, "notes_on_the_results": {"notes": ["By Löwdin's projections, Ru1's d orbitals hold 7.58 electrons, and dxy + dx²−y² − (dxz + dyz)/2 − dz² is −0.02, with z along the axis of Vzz; Ru2's d orbitals hold 7.55 electrons, and dxy + dx²−y² − (dxz + dyz)/2 − dz² is −0.01, with z along the axis of Vzz. These counts move charge from anions to cations, so they compare only between sites with like neighbours, and to about 0.03 electron. A positive imbalance makes Vzz more positive, but uneven p orbitals, which aren't counted, often outweigh it."]}, "run_times": {"this_property": ["r²SCAN single point with electric field gradients, 2 runs (8 atoms): 23 s (1,260 k-points) and 37 s (2,640 k-points) on 16 vCPUs (AMD EPYC).", "r²SCAN single point (8 atoms, 600 k-points): 16 s on 16 vCPUs (AMD EPYC).", "Together these used 20 vCPU-minutes."]}}